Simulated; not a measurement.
{"formula": "W3MoSe4S4", "space_group": "P3m1", "property": "piezoelectric response", "method": {"name": "r²SCAN+rVV10, from the Berry phases and stresses of strained cells, the Born charges and the vibrations at Γ, at 0 K, with the response to a field in r²SCAN", "program": "dft", "known_error": "In our tests of r²SCAN on three crystals like wurtzite, d₃₃ was 2 to 20% from the measured one, and a soft crystal's coefficients, or those whose electrons' and atoms' parts largely cancel, can be much further off."}, "notes": ["The coefficients are the independent ones of one domain, in Voigt's notation, with x along a and y in the plane of a and b. e is for a held strain, and d for a free crystal. Both change sign in the inverted crystal.", "The values leave out spin–orbit coupling.", "The remaining notes are on the crystal's structure and ground state.", "With spin–orbit coupling a gap in r²SCAN+rVV10 is usually too narrow, so it needn't be nearer the real one than the gap without."], "caution": "Some of these results are doubtful; see the notes after them.", "structure": {"cell": {"a": 3.232, "c": 25.643}, "sites": [["W", "1a", 0, 0, 0], ["W", "1a", 0, 0, 0.4918], ["W", "1b", "1/3", "2/3", 0.2501], ["Mo", "1b", "1/3", "2/3", 0.7416], ["Se", "1a", 0, 0, 0.6759], ["Se", "1a", 0, 0, 0.8072], ["Se", "1b", "1/3", "2/3", 0.0659], ["Se", "1b", "1/3", "2/3", 0.9341], ["S", "1a", 0, 0, 0.1899], ["S", "1a", 0, 0, 0.3102], ["S", "1b", "1/3", "2/3", 0.4316], ["S", "1b", "1/3", "2/3", 0.5519]], "relaxed_in": "r²SCAN+rVV10", "starting_structure": "a calculated one from the Alexandria database"}, "values": {"largest_longitudinal_e_C_per_m2": 0.05, "largest_longitudinal_d_pC_per_N": 0.3, "largest_shear_d_pC_per_N": 0.5, "size_of_hydrostatic_d_pC_per_N": 0.0, "largest_longitudinal_g_mV_m_per_N": 2.0, "largest_thickness_coupling_k2_percent": 0.0, "largest_shear_thickness_coupling_k2_percent": 0.0, "largest_clamped_film_e31f_C_per_m2": 0.06, "largest_harvesting_figure_GPa": 0.02, "e_C_per_m2": {"e15": 0.0, "e22": 0.05, "e31": 0.0, "e33": 0.0}, "d_pC_per_N": {"d15": 0.0, "d22": 0.3, "d31": 0.0, "d33": 0.0}, "elastic_constants_GPa": {"C11": 225, "C12": 51.0, "C13": 10.8, "C33": 48.4, "C44": 15.7, "C14": -0.1}}, "ground_state": {"method": "r²SCAN+rVV10", "program": "dft", "energy_above_hull_meV_per_atom": 14, "magnetic_order": "none"}, "notes_on_the_results": {"notes": ["The longitudinal e is largest in size along (x, y, z) = (0.00, −1.00, 0.01), at −0.05 C/m². Of that, −0.03 comes from the electrons with the atoms held, and −0.02 from the atoms' shifts.", "A plate's most nearly longitudinal thickness vibration has a coupling k² of under 0.1%, however the plate is cut. A shear thickness vibration's k² is under 0.1% in any cut.", "In a film that its substrate holds in the plane, the transverse coefficient e₃₁,f, which is the charge on its faces for a stretch in the plane, is up to 0.06 C/m² in size, with the film's normal along (x, y, z) = (0.00, −1.00, 0.00). With that normal, e₃₁,f is +0.06 C/m² for a stretch along (x, y, z) = (1.00, 0.00, 0.00), against 0.00 for one across that. Of the +0.06, +0.04 comes from the electrons with the atoms held, and +0.02 from the atoms' shifts. The harvesting figure e₃₁,f²/ε is under 0.1 GPa.", "In size, the largest longitudinal d is 0.3 pC/N, along (x, y, z) = (0.00, −1.00, 0.04). The largest voltage coefficient g of a plate with electrodes on its faces, which is d over the free crystal's permittivity, both along its normal, is 2.0 mV m/N, along (x, y, z) = (0.00, −1.00, 0.07). The largest shear coefficient of any cut is 0.5 pC/N in size, with the field along a, and the shear in a plane that contains the field. The hydrostatic coefficient, which is the polarisation that an equal pressure on all sides gives, is 0.0 pC/N in size. For a field along the polar axis, in whichever sense gives the larger result, the least of the three principal strain coefficients is 0.0 pC/N. That is no further from zero than its error of 0.8 pC/N, so its sign isn't settled.", "No total e here reaches 0.1 C/m², and two programs' values can differ by 0.02 C/m², so e and the figures that follow from it are rough.", "The lowest vibration at Γ, at 16 cm⁻¹, is too near zero to tell whether the crystal would distort.", "The remaining notes are on the crystal's structure and ground state.", "The crystal's relaxation moved far from the starting structure.", "At its size, the gap in r²SCAN+rVV10 is typically 20 to 40% too narrow, by our tests, and can be under half the real one."]}, "run_times": {"this_property": ["r²SCAN+rVV10 finite-difference Γ-point phonons with their ground state (12 atoms, 144 k-points): 2.3 min on 16 vCPUs (Intel Xeon).", "r²SCAN DFPT permittivity and Born charges with their ground state (12 atoms, 144 k-points, further k-points of its own for the field's response): 49 s on 16 vCPUs (Intel Xeon).", "r²SCAN+rVV10 single point with Berry-phase polarisation, 5 runs (12 atoms, 392 k-points): 15 to 49 s each on 16 vCPUs (Intel Xeon), summing to 2.8 min.", "Together these used 95 vCPU-minutes."]}}